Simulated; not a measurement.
{"formula": "SrLaAgSe3", "space_group": "Pnma", "property": "relaxed structure and formation energy", "method": {"name": "r²SCAN+rVV10", "program": "dft"}, "notes": ["A learned potential took the relaxation's first steps, and DFT finished it. No distortion of lower symmetry was looked for, except any that an order of spins or orbitals brings, so the crystal may be unstable against one.", "The hull is built from a list of measured and predicted phases of these elements, in the same method. Most of those were relaxed by a learned potential and then loosely by DFT, which in a few left the potential's cell as it was.", "In our tests the cohesive energies of 22 transition metals missed by 0.4 eV per atom on average, and a compound carries its elements' errors in proportion.", "A label such as Se1 counts that element's sites, in the structure's order.", "Our list of phases has no other structure of this formula, so none was compared.", "r²SCAN+rVV10 puts Cu's and Ag's filled d levels too high, so such a compound's gap is typically 0.6 to 1.1 eV too narrow, and can close."], "structure": {"cell": {"a": 13.958, "b": 4.255, "c": 11.247}, "sites": [["Ag", "4c", 0.0029, 0.25, 0.0849], ["Sr", "4c", 0.2736, 0.25, 0.5411], ["La", "4c", 0.484, 0.25, 0.8263], ["Se", "4c", 0.1175, 0.25, 0.8815], ["Se", "4c", 0.149, 0.25, 0.2388], ["Se", "4c", 0.3892, 0.25, 0.0654]], "relaxed_in": "r²SCAN+rVV10", "before_relaxation": {"source": "a calculated one from the Open Quantum Materials Database", "space_group": "Pnma", "cell": {"a": 14.017, "b": 4.266, "c": 11.304}, "sites": [["Ag", "4c", 0.0047, 0.25, 0.0874], ["Sr", "4c", 0.2739, 0.25, 0.541], ["La", "4c", 0.4832, 0.25, 0.827], ["Se", "4c", 0.1168, 0.25, 0.8804], ["Se", "4c", 0.1506, 0.25, 0.2408], ["Se", "4c", 0.3897, 0.25, 0.0662]]}}, "values": {"formation_energy_eV_per_atom": -1.783, "energy_above_hull_meV_per_atom": 35, "cohesive_energy_eV_per_atom": 4.69, "band_gap_eV": 1.75, "gap_is_direct": true, "least_direct_gap_eV": 1.75, "density_g_per_cm3": 5.68, "volume_Å3_per_atom": 27.83, "magnetic_order": "none", "dimensions_of_bonding": 3, "is_polar": false, "nearest_neighbours_Å": {"Ag–Se": 2.67, "La–Se": 2.99, "Sr–Se": 3.13}, "neighbours": {"Ag": "4 Se (1 at 2.67, 2 at 2.74 and 1 at 2.79 Å), 2 Ag at 2.86 Å and 2 La at 3.45 Å [AgSe₄ tetrahedron, angles 95 to 118°]", "Sr": "7 Se (6 at 3.13 to 3.26 and 1 at 3.82 Å) and 3 Ag (1 at 3.50 and 2 at 3.81 Å) [1 more Se at 4.41 Å]", "La": "6 Se (3 at 2.99, 1 at 3.00 and 2 at 3.02 Å) and 2 Ag at 3.45 Å [LaSe₆ octahedron, angles 84 to 97°]", "Se1": "3 Ag (2 at 2.74 and 1 at 2.79 Å), 1 La at 2.99 Å and 2 Sr at 3.17 Å", "Se2": "1 Ag at 2.67 Å, 2 La at 2.99 Å and 3 Sr (2 at 3.26 and 1 at 3.82 Å)", "Se3": "3 La (1 at 3.00 and 2 at 3.02 Å) and 2 Sr at 3.13 Å"}, "lowest_mixture_of_other_formulas": [{"formula": "SrLa2Se4", "space_group": "I-42d", "share_of_atoms": 0.583, "formation_energy_eV_per_atom": -2.382, "structure_is_from": "the Materials Project"}, {"formula": "Ag2Se", "space_group": "P2_12_12_1", "share_of_atoms": 0.25, "formation_energy_eV_per_atom": -0.125, "structure_is_from": "the Materials Project"}, {"formula": "SrSe", "space_group": "Fm-3m", "share_of_atoms": 0.167, "formation_energy_eV_per_atom": -2.388, "structure_is_from": "the Materials Project"}], "energy_above_that_mixture_meV_per_atom": 35}, "notes_on_the_results": {"notes": ["Through its 4 Se, Ag shares edges with 2 Ag, 3 Sr and 2 La, and corners with 2 Ag (Ag–Se–Ag 102°), 3 Sr and 1 La. Through its 7 Se, Sr shares faces with 2 Sr, edges with 3 Ag and 4 La, and corners with 3 Ag, 4 Sr and 6 La. Through its 6 Se, La shares edges with 2 Ag, 4 Sr and 4 La, and corners with 1 Ag and 6 Sr.", "The formation energy is relative to fcc Ag, fcc Sr (ferromagnetic in r²SCAN+rVV10, unlike the real metal; the moments lower that metal by about 8 meV per Sr atom), double hcp La and trigonal Se.", "No moments survive from a start with parallel spins.", "The band gap is direct, at Γ."], "on_the_method": {"known_error": "On compounds with a large volume per atom in our tests, it missed measured formation enthalpies by 0.06 eV per atom and volumes by 1.7% on average. Its competing phases and elements may have used any of our builds. Put on one zero, their energies agreed within 0.13 meV per atom in nine of ten, but about one magnetic run in fifty ended in another state."}}, "run_times": {"relaxation_and_ground_state": ["The learned potential PET-MAD, first guess at the structure, which DFT may not use (24 atoms): 15 s on 4 vCPUs (AMD EPYC).", "r²SCAN+rVV10 single point (24 atoms, 12 k-points, spin-polarised): 40 s on 4 vCPUs (Intel Xeon).", "r²SCAN+rVV10 single point (24 atoms, 72 k-points): 26 s on 16 vCPUs (Intel Xeon).", "r²SCAN+rVV10 relaxation (24 atoms, 12 k-points, 5 steps): 15 s on 16 vCPUs (Intel Xeon).", "r²SCAN+rVV10 single point with band energies (24 atoms, 12 k-points, bands at 45 k-points): 36 s on 16 vCPUs (Intel Xeon).", "r²SCAN+rVV10 single point with band energies (24 atoms, 12 k-points, bands at 4 k-points): 23 s on 4 vCPUs (Intel Xeon).", "Together these used 26 vCPU-minutes."]}}